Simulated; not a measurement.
{"formula": "Ba3LaBiS6", "space_group": "R-3c", "property": "effective masses", "method": {"name": "r²SCAN+rVV10 without spin–orbit coupling or phonons, as the bare bands' conductivity masses, averaged over each edge's carriers at 300 K", "program": "The DFT code and BoltzTraP2 26.3.1", "known_error": "Without spin–orbit coupling, masses in compounds of Tl, Pb, Bi, Po or At can be far off, and in our tests on two lead chalcogenides were about four times the measured ones or more."}, "notes": ["A carrier's mass is the harmonic mean over directions.", "The distance to the next band is the least at one k-point, among the states within 0.1 eV of the edge.", "A density-of-states mass gives the effective density of states at 300 K, and can lie under the conductivity mass where a band isn't parabolic.", "Spin–orbit coupling on its heavy atoms can change the masses markedly.", "The remaining notes are on the crystal's structure and ground state.", "Without spin–orbit coupling, the gap in r²SCAN+rVV10 of a compound of Pb, Bi or Po can be far wider than the real one, as it is in PbTe and Bi₂Te₃.", "With spin–orbit coupling a gap in r²SCAN+rVV10 is usually too narrow, so it needn't be nearer the real one than the gap without."], "structure": {"cell": {"a": 12.252, "c": 14.537}, "sites": [["Ba", "18e", 0.3806, 0, 0.25], ["La", "6a", 0, 0, 0.25], ["Bi", "6b", 0, 0, 0], ["S", "36f", 0.0273, 0.1911, 0.3822]], "relaxed_in": "r²SCAN+rVV10", "starting_structure": "a guess, made by putting other elements into another crystal's structure, and relaxing or resizing it with learned potentials"}, "values": {"electron_mass_mₑ": 1.5, "electron_masses_by_direction_mₑ": {"in the ab plane": 1.5, "along c": 1.4}, "electron_density_of_states_mass_mₑ": 1.3, "effective_density_of_conduction_states_at_300_K_per_cm3": 3.6e+19, "conduction_bottom_at": "Γ", "distance_to_the_next_conduction_band_eV": 0.1, "hole_mass_mₑ": 1.4, "hole_masses_by_direction_mₑ": {"in the ab plane": 2.1, "along c": 0.84}, "hole_density_of_states_mass_mₑ": 2.2, "effective_density_of_valence_states_at_300_K_per_cm3": 8.1e+19, "valence_top_at": "Γ", "distance_to_the_next_valence_band_eV": 0.0}, "ground_state": {"method": "r²SCAN+rVV10", "program": "dft", "energy_above_hull_meV_per_atom": 0, "magnetic_order": "none"}, "run_times": {"this_property": ["r²SCAN+rVV10 single point with band energies, 6 runs (22 atoms, 3×3×3 k-mesh): from 10 s (bands at 16 k-points) to 61 s (bands at 320 k-points) on 16 vCPUs (AMD EPYC), summing to 3.9 min.", "BoltzTraP2, band interpolation and Boltzmann transport (22 atoms, 6 bands, 442 irreducible k-points): 9 s on 4 vCPUs (Intel Xeon).", "Together these used 63 vCPU-minutes."]}}